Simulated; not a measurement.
{"formula": "HgS", "space_group": "F-43m", "property": "point defect", "of": {"defect": "Cr on Hg's site"}, "method": {"name": "HSE06 supercell at one k-point, with the atoms held where r²SCAN+rVV10 left them after a search in PBEsol, and corrected for its size", "program": "VASP 6.6.1, with our DFT code for the band gap and the permittivities, and pydefect 0.10.1 for the correction", "known_error": "Twelve levels of V to Ni in five semiconductors, none an oxide or halide, lay 0.2 eV too near the valence band on average and up to 0.75; those tests had no host whose gap r²SCAN closes."}, "notes": ["Where Cr has a partly filled d or f shell, its levels are less sure, since its structures and spins are r²SCAN's, and a hybrid too can misplace such a shell.", "The remaining notes are on the crystal's structure and ground state.", "A real form can lie above another if it is made at high pressure or temperature. DFT can also misrank two forms, as r²SCAN puts rutile above anatase, and hcp Co above bcc."], "caution": "Some of these results are doubtful; see the notes after them.", "structure": {"cell": {"a": 5.895}, "sites": [["Hg", "4a", 0, 0, 0], ["S", "4c", 0.25, 0.25, 0.25]], "relaxed_in": "r²SCAN+rVV10", "starting_structure": "a measured one from the Crystallography Open Database"}, "values": {"host_band_gap_eV": 0.39, "stable_charges": [1, 0], "further_charges_may_be_stable": true, "transition_levels": [{"charges": "+1/0", "above_valence_band_eV": null, "below_conduction_band_eV": null}]}, "ground_state": {"method": "r²SCAN+rVV10", "program": "our DFT code", "energy_above_hull_meV_per_atom": 42, "magnetic_order": "none"}, "notes_on_the_results": {"notes": ["Charges from +4 to −2 were calculated, in a supercell of 54 atoms whose images lie 12.5 Å apart. There, at one mean-value k-point, away from Γ, VASP relaxed 38 defect structures with PBEsol, and then, with r²SCAN+rVV10, the best at each charge that the defect held. A relaxation stops, often at its first step in the second functional, once it is predicted to gain under 4 meV more in the first or 8 meV in the second, and that gain is counted. One that runs out of steps may have up to 50 meV left. The size correction (after Kumagai and Oba) uses a static permittivity of 18.9, from our DFT code's perturbation theory with r²SCAN. That functional gives this crystal next to no gap, so the permittivity is a rough one, from a coarse k-mesh that avoids the points of high symmetry, and with the response to a field in HSE06.", "VASP then ran HSE06 on four of the defect's structures and on the perfect cell, with the atoms held. Those are the states that were stable in r²SCAN or might become so, and the hybrid hasn't tested any other charge. The valence-band top is the perfect cell's highest level, moved by r²SCAN's step from its k-point to the true top, and the gap of 0.4 eV is HSE06's by our DFT code. Spin–orbit coupling is left out, and may narrow that gap by up to a few tenths of an eV.", "As the Fermi level rises through the gap, the defect's charge goes from +1 to 0. (+1/0) isn't settled: at a charge of 0, a further electron may well be held like the one before it, but this method can't show by how much. It isn't known whether the defect can turn negative.", "Counting from the valence-band top, the study from r²SCAN+rVV10's energies, in the same gap, has (+2/+1) at 0.25 eV; (+1/0) not settled.", "At a charge of +1, with three unpaired electrons and 88% of the atoms' spin on one Cr, it has 4 S at 2.31 Å, where Hg had 4 S at 2.55 Å.", "These further numbers aren't settled. By HSE06's own states, at +3, +2, +1 and 0, (+1/0) lies 0.16 eV inside the conduction band.", "Places off the site weren't searched at a charge of +4, and so small an ion may lie lower at one. Only the nearest neighbours are listed, so longer bonds may be left out.", "In r²SCAN+rVV10 the crystal's bands meet or nearly do, so its step to the valence-band top is rough.", "The remaining notes are on the crystal's structure and ground state.", "The crystal lies 42 meV per atom above another structure of this formula, a measured one (COD 9012082) in space group P3_221.", "The ground state's bands, in r²SCAN+rVV10, touch or overlap only slightly, and that functional can close a real gap."]}, "run_times": {"this_property": ["Our DFT code, r²SCAN single point, 2 runs (2 atoms): 3 s (6×6×6 k-mesh) and 6 s (16×16×16 k-mesh) on 4 vCPUs (AMD EPYC).", "Our DFT code, r²SCAN single point with band energies, 4 runs (2 atoms): from 3 s (1,024 k-points, bands at 2 k-points) to 8 s (1,024 k-points, bands at 413 k-points) on 4 vCPUs (AMD EPYC), summing to 21 s.", "Our DFT code, HSE06 single point (2 atoms, 7×7×7 k-mesh): 6 s on 16 vCPUs (AMD EPYC).", "Our DFT code, HSE06 single point with band energies, 2 runs (2 atoms, 7×7×7 k-mesh, bands at 2 k-points): 10 to 11 s each on 16 vCPUs (AMD EPYC).", "Our DFT code, r²SCAN DFPT permittivity and Born charges with their ground state, stopped by an error (2 atoms, 6×6×6 k-mesh): 4 s on 16 vCPUs (AMD EPYC).", "Our DFT code, HSE06 DFPT permittivity and Born charges with their ground state (2 atoms, 6×6×6 k-mesh): 3.8 min on 16 vCPUs (AMD EPYC).", "Our DFT code, r²SCAN DFPT Γ-point phonons with their ground state (2 atoms, 6×6×6 k-mesh): 19 s on 4 vCPUs (AMD EPYC).", "pydefect, finite-size charge corrections, 40 runs: 2 to 4 s each on 4 vCPUs, summing to 1.7 min.", "Its runs, timed or not, include those on the perfect crystal, and the semilocal search for the defect's structures."]}}